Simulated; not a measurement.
{"formula": "Mg3HgTe4", "space_group": "P-43m", "property": "point defect", "of": {"defect": "Te vacancy"}, "method": {"name": "DD-RSH-CAM supercell at one k-point, with the atoms held where r²SCAN+rVV10 left them after a search in PBEsol, and corrected for its size", "program": "VASP 6.6.1, with our DFT code for the band gap and the permittivities, and pydefect 0.10.1 for the correction", "known_error": "Seven anion vacancies' levels were 0.2 eV from measured ones on average."}, "notes": ["Charges from +2 to 0 were calculated, in a supercell of 48 atoms whose images lie 11.2 Å apart. There, at one mean-value k-point, away from Γ, VASP relaxed eight defect structures with PBEsol, and then, with r²SCAN+rVV10, the best at each charge that the defect held. A relaxation stops, often at its first step in the second functional, once it is predicted to gain under 4 meV more in the first or 8 meV in the second, and that gain is counted. One that runs out of steps may have up to 50 meV left. The size correction (after Kumagai and Oba) uses a static permittivity of 10.0.", "VASP then ran DD-RSH-CAM on four of the defect's structures and on the perfect cell, with the atoms held. Those are the states that were stable in r²SCAN or might become so, and the hybrid hasn't tested any other charge. The valence-band top is the perfect cell's highest level, moved by r²SCAN's step from its k-point to the true top, and the gap of 2.5 eV is DD-RSH-CAM's by our DFT code. These values leave out spin–orbit coupling, which narrows the ground state's gap by 0.24 eV. DD-RSH-CAM's share of exact exchange falls from 100% at short range to 16% at long range, which is the inverse of the crystal's electronic permittivity, and is half way between at 0.4 Å.", "Only the nearest neighbours are listed, so longer bonds may be left out.", "The remaining notes are on the crystal's structure and ground state.", "The gap in r²SCAN+rVV10 is typically 20 to 30% too narrow, by our tests.", "With spin–orbit coupling a gap in r²SCAN+rVV10 is usually too narrow, so it needn't be nearer the real one than the gap without."], "caution": "Some of these results are doubtful; see the notes after them.", "structure": {"cell": {"a": 6.459}, "sites": [["Mg", "3c", 0, 0.5, 0.5], ["Hg", "1a", 0, 0, 0], ["Te", "4e", 0.2538, 0.2538, 0.2538]], "relaxed_in": "r²SCAN+rVV10", "starting_structure": "a calculated one, made by putting other elements into a structure from the Materials Project or the Crystallography Open Database and relaxing it with the learned potential PET-OMat"}, "values": {"host_band_gap_eV": 2.52, "stable_charges": [2, 0], "further_charges_may_be_stable": true, "transition_levels": [{"charges": "+2/0", "above_valence_band_eV": 1.43, "below_conduction_band_eV": 1.08}]}, "ground_state": {"method": "r²SCAN+rVV10", "program": "our DFT code", "energy_above_hull_meV_per_atom": 10, "magnetic_order": "none"}, "notes_on_the_results": {"notes": ["As the Fermi level rises through the gap, the defect's charge goes from +2 to 0. (+2/0) lies 1.43 eV above the valence-band top and 1.08 eV below the conduction-band bottom. It takes more than one electron at once (negative U), and there the charge +1 lies 0.47 eV higher. No negative state was found to be stable in the gap.", "Counting from the valence-band top, the study from r²SCAN+rVV10's energies, in HSE06's gap of 2.0 eV, has (+2/0) at 0.91 eV. That puts (+2/0) 1.07 eV below HSE06's conduction-band bottom.", "At a charge of +2, its 3 nearest Mg (at first 2.78 Å away) move about 0.7 Å outwards, and its nearest Hg (at first 2.84 Å away) moves about 0.75 Å outwards. At a charge of 0, one Hg atom nearby moves 1.6 Å towards the site, and then has 3 Mg at 3.17 to 3.69 Å and 3 Te at 3.31 to 3.36 Å.", "No run was made at a negative charge, since the search stops where PBEsol shows no level of the defect's own for more electrons, so such a state isn't ruled out."]}, "run_times": {"this_property": ["Our DFT code, r²SCAN DFPT permittivity and Born charges with their ground state (8 atoms, 54 k-points, further k-points of its own for the field's response): 50 s on 4 vCPUs (AMD EPYC).", "Our DFT code, RPA@r²SCAN dielectric matrix at one q-point with its ground state (8 atoms, 4 k-points, 1,124 empty bands, 150 eV screening cutoff): 26 s on 16 vCPUs (AMD EPYC).", "Our DFT code, DD-RSH-CAM single point (8 atoms, 32 k-points): 21 s on 16 vCPUs (AMD EPYC).", "Our DFT code, r²SCAN single point, 2 runs (8 atoms): 6 s (128 k-points) and 9 s (32 k-points) on 4 vCPUs (AMD EPYC).", "Our DFT code, r²SCAN single point with band energies, 3 runs (8 atoms): from 5 s (32 k-points, bands at 4 k-points) to 6 s (5×5×5 k-mesh, bands at 4 k-points) on 4 vCPUs, summing to 17 s.", "Our DFT code, HSE06 single point (8 atoms, 32 k-points): 12 s on 16 vCPUs (AMD EPYC).", "Our DFT code, r²SCAN DFPT Γ-point phonons, permittivity and Born charges with their ground state (8 atoms, 54 k-points, further k-points of its own for the field's response): 3.1 min on 4 vCPUs (Intel Xeon Platinum 8488C).", "pydefect, finite-size charge corrections, 13 runs: 2 to 3 s each on 4 vCPUs, summing to 31 s.", "Its runs, timed or not, include those on the perfect crystal, and the semilocal search for the defect's structures."]}}